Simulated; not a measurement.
{"pair": "Mn–Ni", "atomic_numbers": [25, 28], "series": ["Short-range repulsion between Mn and another atom", "Short-range repulsion between Ni and another atom"], "about": "The energy of two neutral atoms as they're pushed together, over that of the separate atoms in the same method. It sets how an ion scatters and slows in plasma etching, sputtering and implantation. Each value is that of the lowest electronic state found with the nuclei at rest. A real collision can be too fast to stay in that state, and can eject electrons, and in a solid the neighbours change the last few eV.", "method": "All-electron calculations in PySCF, spin-unrestricted, with scalar relativity (spin-free X2C), Gaussian nuclei, density fitting and no spin–orbit coupling. The basis is Dyall's uncontracted all-electron triple-zeta one, to which we added even-tempered diffuse functions, and d and f functions in its gaps. It has no counterpoise correction. Of the functionals, r²SCAN is the main one, and only ωB97M-V has a term for dispersion.", "search": "At each distance r²SCAN searched the spins and the numbers of filled σ, π, δ and φ orbitals, in the like double-zeta basis, with real orbitals and the symmetry C2v. It moved one electron at a time, tried the neighbouring distances' configurations and orbitals, and tried opposite spins on the two atoms. The other methods ranked up to twelve of its configurations within 2 eV of its lowest, in that basis. Its own lowest few and each of theirs were then run in the triple-zeta basis, where each method gives its lowest. They all start from r²SCAN's orbitals, so they can miss a state that it puts higher or lacks, as where Hartree–Fock would part the two spins further, or slide into another of the same symmetry. No solution's stability was tested, so one may be a saddle point, and too high. For each free atom, up to eight within 2 eV were run in every method. A d-block atom was also run from every high-spin filling of its s and d orbitals, and of their hybrids. Under about 100 eV, Hartree–Fock then made a like search of its own for the pair, and gives the lower of its two results. MP2 and CCSD(T) weren't run on that search's states.", "correlated_methods": "CCSD(T) is unrestricted MP2 in the triple-zeta basis, plus the difference between CCSD(T) and MP2 in the double-zeta one, without its highest empty orbitals. For the pair it's the lowest over the configurations that are lowest in r²SCAN, ωB97M-V or MP2. A run with an amplitude over 0.6 has broken down, and isn't counted, for the pair or for an atom. CCSD(T) also needs the same Hartree–Fock determinant in both bases. So under 100 eV it isn't given where a jump in the difference between their MP2 correlation energies suggests otherwise, as at about 0.2% of points. MP2 and CCSD(T) correlate the outer 33 of the 53 electrons, and are given only at distances where a gap still lies between those and the rest. In MP2 tests of four heavy pairs that freeze shallow shells, that raised the repulsion by up to 4% at 20 to 110 eV, and by up to 16% at a few eV.", "formulas": "ZBL, Kr–C and Molière aren't calculations of this pair. They're the general screened Coulomb formulas that simulators of sputtering and implantation use, with the last two on Firsov's screening length, as in SDTrimSP's manual (Mutzke et al., report IPP 2019-02).", "numerical_checks": "A sample of 89 pairs was searched again, about twice as widely. Atoms with open d shells are the hardest to search, and there is one such atom in 39 of those pairs, and two in 14. Of the sample's 1845 distances, the second search was over 0.05 eV lower at 5 (at worst by 0.08 eV, for Mg–La at 2.2 Å, or 4% of its energy of 2.11 eV), and the first at 4 (at worst by 0.12 eV, for Br–Zr at 2 Å, or 7.1% of its energy of -1.67 eV). At 24 test geometries of 12 pairs, a much finer grid, exact integrals on the same density, and dropping fewer nearly dependent functions each moved r²SCAN's repulsion by at most 0.004 eV, and at most 0.7%.", "lab_check": "This sort of pair hasn't been checked against measurements, which we have only for pairs of noble gases. Pairs of noble gases missed our check against 26 curves of 14 pairs, which were fitted to the scattering of fast beams between 1954 and 1974, and mostly come from one review (Leonas, Sov. Phys. Usp. 15, 266 (1973)). At the middles of those curves, from 0.4 to 78 eV, r²SCAN's closest approach is off by a mean 5.4% (the mark was 5%, the signed mean is +3.7% and the worst 13%), CCSD(T)'s by 5.4% and the ZBL formula's by 9.7%. In its changes between pairs, of a mean 0.61 Å, r²SCAN is off by 21% (the mark was a third), with the right sign in 219 of the 222 over 0.1 Å.", "doubts": ["Some of these results are doubtful; see the notes after them."], "free_atoms_in_r²SCAN": {"Mn": {"spin": 5, "highest_filled_level_eV": -4.55}, "Ni": {"spin": 2, "highest_filled_level_eV": -5.01}}, "energies_eV": [{"distance_Å": 0.25, "r²SCAN": 7579.2, "LDA": 7561.7, "PBE0": 7574.9, "ωB97M-V": 7579.4, "Hartree–Fock": 7582.8, "MP2": 7582.4, "CCSD(T)": 7581.3, "ZBL": 7684.0, "Kr–C": 7750.1, "Molière": 7688.4}, {"distance_Å": 0.3, "r²SCAN": 4885.8, "LDA": 4871.2, "PBE0": 4883.1, "ωB97M-V": 4886.8, "Hartree–Fock": 4891.6, "MP2": 4889.6, "CCSD(T)": 4888.6, "ZBL": 5013.7, "Kr–C": 5109.7, "Molière": 5226.0}, {"distance_Å": 0.35, "r²SCAN": 3325.4, "LDA": 3313.0, "PBE0": 3323.3, "ωB97M-V": 3326.7, "Hartree–Fock": 3331.6, "MP2": 3329.1, "CCSD(T)": 3328.4, "ZBL": 3412.3, "Kr–C": 3506.5, "Molière": 3718.7}, {"distance_Å": 0.4, "r²SCAN": 2360.1, "LDA": 2350.2, "PBE0": 2359.0, "ωB97M-V": 2361.8, "Hartree–Fock": 2367.1, "MP2": 2364.0, "CCSD(T)": 2363.8, "ZBL": 2400.2, "Kr–C": 2480.6, "Molière": 2733.9}, {"distance_Å": 0.45, "r²SCAN": 1634.2, "LDA": 1626.3, "PBE0": 1632.6, "ωB97M-V": 1635.0, "Hartree–Fock": 1637.7, "MP2": 1635.9, "CCSD(T)": 1635.4, "ZBL": 1733.8, "Kr–C": 1797.9, "Molière": 2058.2}, {"distance_Å": 0.5, "r²SCAN": 1137.5, "LDA": 1131.1, "PBE0": 1136.5, "ωB97M-V": 1138.7, "Hartree–Fock": 1140.2, "MP2": 1138.8, "CCSD(T)": 1138.5, "ZBL": 1280.0, "Kr–C": 1329.5, "Molière": 1577.1}, {"distance_Å": 0.6, "r²SCAN": 582.0, "LDA": 577.9, "PBE0": 581.7, "ωB97M-V": 583.5, "Hartree–Fock": 584.9, "MP2": 582.8, "CCSD(T)": 583.0, "ZBL": 734.5, "Kr–C": 763.2, "Molière": 961.2}, {"distance_Å": 0.7, "r²SCAN": 320.0, "LDA": 316.7, "PBE0": 320.0, "ωB97M-V": 321.5, "Hartree–Fock": 324.5, "MP2": 320.7, "CCSD(T)": 321.2, "ZBL": 444.0, "Kr–C": 461.0, "Molière": 606.1}, {"distance_Å": 0.8, "r²SCAN": 185.6, "LDA": 182.6, "PBE0": 186.0, "ωB97M-V": 187.2, "Hartree–Fock": 191.9, "MP2": 185.8, "CCSD(T)": 187.1, "ZBL": 279.0, "Kr–C": 289.4, "Molière": 391.1}, {"distance_Å": 0.9, "r²SCAN": 109.8, "LDA": 106.5, "PBE0": 110.3, "ωB97M-V": 111.2, "Hartree–Fock": 118.3, "MP2": 108.9, "CCSD(T)": 111.2, "ZBL": 180.6, "Kr–C": 187.2, "Molière": 256.6}, {"distance_Å": 1.0, "r²SCAN": 64.96, "LDA": 61.57, "PBE0": 65.64, "ωB97M-V": 66.38, "Hartree–Fock": 74.85, "MP2": 62.86, "CCSD(T)": 66.26, "ZBL": 119.8, "Kr–C": 123.9, "Molière": 170.5}, {"distance_Å": 1.1, "r²SCAN": 38.66, "LDA": 35.25, "PBE0": 39.54, "ωB97M-V": 40.13, "Hartree–Fock": 49.67, "MP2": 35.62, "CCSD(T)": 39.73, "ZBL": 81.07, "Kr–C": 83.45, "Molière": 114.5}, {"distance_Å": 1.2, "r²SCAN": 23.14, "LDA": 20.11, "PBE0": 24.61, "ωB97M-V": 25.2, "Hartree–Fock": 34.1, "MP2": 19.82, "CCSD(T)": 24.57, "ZBL": 55.87, "Kr–C": 57.0, "Molière": 77.52}, {"distance_Å": 1.3, "r²SCAN": 13.5, "LDA": 10.81, "PBE0": 15.08, "ωB97M-V": 15.7, "Hartree–Fock": 23.64, "MP2": 11.14, "CCSD(T)": 15.4, "ZBL": 39.14, "Kr–C": 39.36, "Molière": 52.85}, {"distance_Å": 1.4, "r²SCAN": 7.402, "LDA": 4.932, "PBE0": 8.985, "ωB97M-V": 9.687, "Hartree–Fock": 16.74, "MP2": 7.563, "CCSD(T)": 9.371, "ZBL": 27.82, "Kr–C": 27.42, "Molière": 36.25}, {"distance_Å": 1.5, "r²SCAN": 3.638, "LDA": 1.257, "PBE0": 5.064, "ωB97M-V": 5.728, "Hartree–Fock": 12.18, "MP2": 4.154, "ZBL": 20.05, "Kr–C": 19.24, "Molière": 24.99}, {"distance_Å": 1.6, "r²SCAN": 1.31, "LDA": -0.962, "PBE0": 2.597, "ωB97M-V": 3.216, "Hartree–Fock": 8.961, "MP2": 2.353, "CCSD(T)": 2.998, "ZBL": 14.63, "Kr–C": 13.58, "Molière": 17.3}, {"distance_Å": 1.8, "r²SCAN": -0.917, "LDA": -2.976, "PBE0": 0.208, "ωB97M-V": 0.755, "Hartree–Fock": 4.909, "CCSD(T)": 0.795, "ZBL": 8.055, "Kr–C": 6.856, "Molière": 8.392}, {"distance_Å": 2.0, "r²SCAN": -1.508, "LDA": -3.391, "PBE0": -0.686, "ωB97M-V": -0.122, "Hartree–Fock": 2.967, "CCSD(T)": -0.349, "ZBL": 4.612, "Kr–C": 3.513, "Molière": 4.121}], "closest_approach": {"about": "The turning point of a head-on collision with that energy in the centre-of-mass frame, by interpolating each method's energies.", "values": [{"energy_eV": 1, "distance_Å": {"r²SCAN": 1.618, "LDA": 1.509, "PBE0": 1.709, "ωB97M-V": 1.77, "MP2": 1.808, "CCSD(T)": 1.775, "ZBL": 2.609, "Kr–C": 2.384, "Molière": 2.406}, "formulas'_errors_in_%_of_r²SCAN's_distance": {"ZBL": 61.2, "Kr–C": 47.3, "Molière": 48.7}, "of_the_methods_but_Hartree–Fock": {"spread_in_%_of_r²SCAN's_distance": 18.4, "against_ZBL": "all stop the atoms closer together"}}, {"energy_eV": 3, "distance_Å": {"r²SCAN": 1.523, "LDA": 1.446, "PBE0": 1.58, "ωB97M-V": 1.611, "Hartree–Fock": 1.995, "MP2": 1.555, "CCSD(T)": 1.6, "ZBL": 2.163, "Kr–C": 2.048, "Molière": 2.09}, "formulas'_errors_in_%_of_r²SCAN's_distance": {"ZBL": 42.0, "Kr–C": 34.5, "Molière": 37.3}, "of_the_methods_but_Hartree–Fock": {"spread_in_%_of_r²SCAN's_distance": 10.8, "against_ZBL": "all stop the atoms closer together"}}, {"energy_eV": 10, "distance_Å": {"r²SCAN": 1.351, "LDA": 1.311, "PBE0": 1.38, "ωB97M-V": 1.394, "Hartree–Fock": 1.564, "MP2": 1.326, "CCSD(T)": 1.387, "ZBL": 1.726, "Kr–C": 1.689, "Molière": 1.751}, "formulas'_errors_in_%_of_r²SCAN's_distance": {"ZBL": 27.7, "Kr–C": 25.0, "Molière": 29.6}, "of_the_methods_but_Hartree–Fock": {"spread_in_%_of_r²SCAN's_distance": 6.1, "against_ZBL": "all stop the atoms closer together"}}, {"energy_eV": 30, "distance_Å": {"r²SCAN": 1.15, "LDA": 1.129, "PBE0": 1.158, "ωB97M-V": 1.162, "Hartree–Fock": 1.235, "MP2": 1.13, "CCSD(T)": 1.158, "ZBL": 1.378, "Kr–C": 1.375, "Molière": 1.451}, "formulas'_errors_in_%_of_r²SCAN's_distance": {"ZBL": 19.8, "Kr–C": 19.6, "Molière": 26.2}, "of_the_methods_but_Hartree–Fock": {"spread_in_%_of_r²SCAN's_distance": 2.9, "against_ZBL": "all stop the atoms closer together"}}, {"energy_eV": 100, "distance_Å": {"r²SCAN": 0.918, "LDA": 0.912, "PBE0": 0.919, "ωB97M-V": 0.921, "Hartree–Fock": 0.936, "MP2": 0.916, "CCSD(T)": 0.92, "ZBL": 1.046, "Kr–C": 1.054, "Molière": 1.134}, "formulas'_errors_in_%_of_r²SCAN's_distance": {"ZBL": 13.9, "Kr–C": 14.8, "Molière": 23.6}, "of_the_methods_but_Hartree–Fock": {"spread_in_%_of_r²SCAN's_distance": 1.0, "against_ZBL": "all stop the atoms closer together"}}, {"energy_eV": 300, "distance_Å": {"r²SCAN": 0.711, "LDA": 0.71, "PBE0": 0.711, "ωB97M-V": 0.712, "Hartree–Fock": 0.714, "MP2": 0.712, "CCSD(T)": 0.712, "ZBL": 0.784, "Kr–C": 0.792, "Molière": 0.863}, "formulas'_errors_in_%_of_r²SCAN's_distance": {"ZBL": 10.2, "Kr–C": 11.3, "Molière": 21.2}, "of_the_methods_but_Hartree–Fock": {"spread_in_%_of_r²SCAN's_distance": 0.4, "against_ZBL": "all stop the atoms closer together"}}, {"energy_eV": 1000, "distance_Å": {"r²SCAN": 0.518, "LDA": 0.518, "PBE0": 0.518, "ωB97M-V": 0.519, "Hartree–Fock": 0.519, "MP2": 0.519, "CCSD(T)": 0.518, "ZBL": 0.543, "Kr–C": 0.55, "Molière": 0.592}, "formulas'_errors_in_%_of_r²SCAN's_distance": {"ZBL": 4.8, "Kr–C": 6.1, "Molière": 14.2}, "of_the_methods_but_Hartree–Fock": {"spread_in_%_of_r²SCAN's_distance": 0.2, "against_ZBL": "all stop the atoms closer together"}}, {"energy_eV": 3000, "distance_Å": {"r²SCAN": 0.3647, "LDA": 0.3642, "PBE0": 0.3647, "ωB97M-V": 0.3648, "Hartree–Fock": 0.3651, "MP2": 0.3649, "CCSD(T)": 0.3649, "ZBL": 0.3678, "Kr–C": 0.3721, "Molière": 0.3844}, "formulas'_errors_in_%_of_r²SCAN's_distance": {"ZBL": 0.8, "Kr–C": 2.0, "Molière": 5.4}, "of_the_methods_but_Hartree–Fock": {"spread_in_%_of_r²SCAN's_distance": 0.2, "against_ZBL": "all stop the atoms closer together"}}]}, "momentum_transfer_cross_section": {"about": "The classical scattering integral of 1 − cos θ over the impact area, at that energy in the centre-of-mass frame, by our own quadrature. A calculated curve counts only where it's positive, so the pair's attraction is left out. The nuclear stopping is the energy that the moving atom loses to one at rest, integrated over the impact area, and so is that area times half its loss in a head-on collision. It's for the elements' mean masses, and leaves out electronic stopping.", "values": [{"energy_eV": 100, "area_Å²": {"r²SCAN": 3.07, "LDA": 3.01, "PBE0": 3.07, "ωB97M-V": 3.08, "MP2": 3.0, "CCSD(T)": 3.07, "ZBL": 4.07, "Kr–C": 4.13, "Molière": 4.72}, "formulas'_errors_in_%_of_r²SCAN's_area": {"ZBL": 32.8, "Kr–C": 34.6, "Molière": 53.9}, "nuclear_stopping": {"Mn on Ni": {"energy_in_the_laboratory_eV": 194, "eV_Å²": {"r²SCAN": 296.0, "ZBL": 394.0}}, "Ni on Mn": {"energy_in_the_laboratory_eV": 207, "eV_Å²": {"r²SCAN": 317.0, "ZBL": 421.0}}}}, {"energy_eV": 300, "area_Å²": {"r²SCAN": 1.91, "LDA": 1.9, "PBE0": 1.91, "ωB97M-V": 1.91, "MP2": 1.91, "CCSD(T)": 1.91, "ZBL": 2.36, "Kr–C": 2.41, "Molière": 2.84}, "formulas'_errors_in_%_of_r²SCAN's_area": {"ZBL": 23.7, "Kr–C": 26.4, "Molière": 49.0}, "nuclear_stopping": {"Mn on Ni": {"energy_in_the_laboratory_eV": 581, "eV_Å²": {"r²SCAN": 554.0, "ZBL": 685.0}}, "Ni on Mn": {"energy_in_the_laboratory_eV": 621, "eV_Å²": {"r²SCAN": 591.0, "ZBL": 732.0}}}}, {"energy_eV": 1000, "area_Å²": {"r²SCAN": 1.04, "LDA": 1.03, "PBE0": 1.03, "ωB97M-V": 1.04, "MP2": 1.04, "CCSD(T)": 1.04, "ZBL": 1.18, "Kr–C": 1.21, "Molière": 1.43}, "formulas'_errors_in_%_of_r²SCAN's_area": {"ZBL": 14.5, "Kr–C": 17.3, "Molière": 38.3}, "nuclear_stopping": {"Mn on Ni": {"energy_in_the_laboratory_eV": 1936, "eV_Å²": {"r²SCAN": 1000.0, "ZBL": 1150.0}}, "Ni on Mn": {"energy_in_the_laboratory_eV": 2068, "eV_Å²": {"r²SCAN": 1070.0, "ZBL": 1220.0}}}}, {"energy_eV": 3000, "area_Å²": {"r²SCAN": 0.551, "LDA": 0.549, "PBE0": 0.55, "ωB97M-V": 0.551, "MP2": 0.551, "CCSD(T)": 0.551, "ZBL": 0.571, "Kr–C": 0.586, "Molière": 0.655}, "formulas'_errors_in_%_of_r²SCAN's_area": {"ZBL": 3.8, "Kr–C": 6.5, "Molière": 18.9}, "nuclear_stopping": {"Mn on Ni": {"energy_in_the_laboratory_eV": 5808, "eV_Å²": {"r²SCAN": 1600.0, "ZBL": 1660.0}}, "Ni on Mn": {"energy_in_the_laboratory_eV": 6205, "eV_Å²": {"r²SCAN": 1710.0, "ZBL": 1770.0}}}}]}, "electronic_states": {"about": "In r²SCAN. The screening is the energy as a share of the bare nuclei's repulsion. The spin is the excess of electrons with one spin over those with the other, or 2S. Where S² is well over S(S + 1), the determinant mixes several spin states, and its spin needn't be the true ground state's. Other methods' spins are given where their lowest configuration's differs. A dipole is positive if the second atom's end is. The next configuration's energy is over the lowest's, and is given only where one that was run lies within 1 eV. It has to differ in its numbers of σ, π, δ or φ electrons, or of doubly filled orbitals.", "values": [{"distance_Å": 0.25, "screening": 0.188, "electrons": "23 σ, 24 π, 6 δ", "spin": 3, "S²": 3.76, "highest_filled_level_eV": -6.31, "dipole_D": 0.23, "next_configuration_eV": 0.72, "starts_tried": 16}, {"distance_Å": 0.3, "screening": 0.145, "electrons": "23 σ, 24 π, 6 δ", "spin": 3, "S²": 3.77, "highest_filled_level_eV": -5.46, "dipole_D": -0.38, "starts_tried": 16}, {"distance_Å": 0.35, "screening": 0.115, "electrons": "23 σ, 24 π, 6 δ", "spin": 3, "S²": 3.76, "highest_filled_level_eV": -4.45, "dipole_D": -1.84, "starts_tried": 18}, {"distance_Å": 0.4, "screening": 0.0937, "electrons": "23 σ, 24 π, 6 δ", "spin": 3, "S²": 3.76, "highest_filled_level_eV": -5.13, "dipole_D": -3.12, "starts_tried": 24}, {"distance_Å": 0.45, "screening": 0.073, "electrons": "24 σ, 24 π, 5 δ", "spin": 1, "S²": 0.75, "highest_filled_level_eV": -4.73, "dipole_D": -1.75, "next_configuration_eV": 0.67, "starts_tried": 22}, {"distance_Å": 0.5, "screening": 0.0564, "electrons": "24 σ, 23 π, 6 δ", "spin": 3, "S²": 3.76, "highest_filled_level_eV": -4.6, "dipole_D": -1.32, "spin_in_other_methods": {"PBE0": 5, "Hartree–Fock": 5, "MP2": 5}, "next_configuration_eV": 0.0, "starts_tried": 24}, {"distance_Å": 0.6, "screening": 0.0346, "electrons": "25 σ, 22 π, 6 δ", "spin": 5, "S²": 8.75, "highest_filled_level_eV": -4.58, "dipole_D": -0.54, "next_configuration_eV": 0.58, "starts_tried": 23}, {"distance_Å": 0.7, "screening": 0.0222, "electrons": "24 σ, 22 π, 7 δ", "spin": 3, "S²": 3.78, "highest_filled_level_eV": -4.2, "dipole_D": -2.24, "next_configuration_eV": 0.78, "starts_tried": 28}, {"distance_Å": 0.8, "screening": 0.0147, "electrons": "24 σ, 22 π, 7 δ", "spin": 3, "S²": 3.78, "highest_filled_level_eV": -4.4, "dipole_D": -2.49, "spin_in_other_methods": {"LDA": 1}, "next_configuration_eV": 0.31, "starts_tried": 19}, {"distance_Å": 0.9, "screening": 0.00981, "electrons": "24 σ, 21 π, 8 δ", "spin": 1, "S²": 0.94, "highest_filled_level_eV": -3.57, "dipole_D": -2.07, "next_configuration_eV": 0.28, "starts_tried": 21}, {"distance_Å": 1.0, "screening": 0.00644, "electrons": "24 σ, 21 π, 8 δ", "spin": 1, "S²": 0.81, "highest_filled_level_eV": -3.44, "dipole_D": -2.4, "next_configuration_eV": 0.04, "starts_tried": 18}, {"distance_Å": 1.1, "screening": 0.00422, "electrons": "25 σ, 20 π, 8 δ", "spin": 1, "S²": 0.76, "highest_filled_level_eV": -3.71, "dipole_D": 0.18, "next_configuration_eV": 0.09, "starts_tried": 17}, {"distance_Å": 1.2, "screening": 0.00276, "electrons": "24 σ, 22 π, 7 δ", "spin": 3, "S²": 3.88, "highest_filled_level_eV": -3.56, "dipole_D": -2.26, "spin_in_other_methods": {"LDA": 1, "Hartree–Fock": 5, "MP2": 1, "CCSD(T)": 1}, "next_configuration_eV": 0.28, "starts_tried": 32}, {"distance_Å": 1.3, "screening": 0.00174, "electrons": "25 σ, 22 π, 6 δ", "spin": 5, "S²": 8.78, "highest_filled_level_eV": -3.95, "dipole_D": -0.7, "spin_in_other_methods": {"LDA": 3, "ωB97M-V": 3, "MP2": 1}, "next_configuration_eV": 0.19, "starts_tried": 36}, {"distance_Å": 1.4, "screening": 0.00103, "electrons": "25 σ, 22 π, 6 δ", "spin": 5, "S²": 8.8, "highest_filled_level_eV": -3.85, "dipole_D": -0.82, "next_configuration_eV": 0.64, "starts_tried": 31}, {"distance_Å": 1.5, "screening": 0.000541, "electrons": "25 σ, 22 π, 6 δ", "spin": 5, "S²": 8.82, "highest_filled_level_eV": -3.79, "dipole_D": -0.88, "starts_tried": 30}, {"distance_Å": 1.6, "screening": 0.000208, "electrons": "25 σ, 22 π, 6 δ", "spin": 5, "S²": 8.84, "highest_filled_level_eV": -3.82, "dipole_D": -0.86, "spin_in_other_methods": {"Hartree–Fock": 7}, "starts_tried": 33}, {"distance_Å": 1.8, "screening": -0.000164, "electrons": "25 σ, 22 π, 6 δ", "spin": 5, "S²": 8.88, "highest_filled_level_eV": -3.83, "dipole_D": -0.86, "spin_in_other_methods": {"Hartree–Fock": 7, "MP2": 7}, "next_configuration_eV": 0.92, "starts_tried": 33}, {"distance_Å": 2.0, "screening": -0.000299, "electrons": "25 σ, 22 π, 6 δ", "spin": 5, "S²": 8.93, "highest_filled_level_eV": -3.25, "dipole_D": -0.88, "spin_in_other_methods": {"PBE0": 7, "ωB97M-V": 7, "Hartree–Fock": 7, "MP2": 7, "CCSD(T)": 7}, "next_configuration_eV": 0.13, "starts_tried": 45}]}, "convergence_with_the_basis": [{"distance_Å": 0.35, "r²SCAN_eV": {"double_zeta": 3391.3, "triple_zeta": 3325.4, "quadruple_zeta": 3322.5}, "triple_over_quadruple_in_%": 0.1}, {"distance_Å": 0.7, "r²SCAN_eV": {"double_zeta": 328.3, "triple_zeta": 320.0, "quadruple_zeta": 319.2}, "triple_over_quadruple_in_%": 0.3}, {"distance_Å": 1.2, "r²SCAN_eV": {"double_zeta": 23.63, "triple_zeta": 23.14, "quadruple_zeta": 23.12}, "triple_over_quadruple_in_%": 0.1}, {"distance_Å": 1.5, "r²SCAN_eV": {"double_zeta": 3.705, "triple_zeta": 3.638, "quadruple_zeta": 3.637}, "triple_over_quadruple_in_%": 0.0}], "against_VASP": {"about": "How close VASP's PAW files can come. These are other runs than those above: r²SCAN without spin and with Fermi smearing of 0.3 eV, for the pair and its atoms, so that both codes treat spin and occupations alike. The values are free energies. VASP had its PBE-made files, a cubic box of 11 Å and the stated cutoff. Its error is against PySCF with all electrons, and includes those of its frozen cores, its overlapping spheres, its cutoff and its box, and that of PySCF's basis. The box's reached 3.5% in tests with Cs, at 3 eV. VASP's error is given as a percentage only where the all-electron repulsion is over 3 eV. A null is a run that didn't converge or finish, as VASP's may not where its spheres overlap far.", "values": [{"distance_Å": 0.9, "all_electrons_eV": 104.3, "VASP_eV": {"Mn and Ni at 400 eV": 37.87, "Mn_pv and Ni_pv at 400 eV": 122.8, "Mn_sv_GW and Ni_sv_GW at 900 eV": 159.3}, "error_in_%": {"Mn and Ni at 400 eV": -63.7, "Mn_pv and Ni_pv at 400 eV": 17.7, "Mn_sv_GW and Ni_sv_GW at 900 eV": 52.7}}, {"distance_Å": 1.0, "all_electrons_eV": 59.48, "VASP_eV": {"Mn and Ni at 400 eV": 20.26, "Mn_pv and Ni_pv at 400 eV": 64.68, "Mn_sv_GW and Ni_sv_GW at 900 eV": 81.09}, "error_in_%": {"Mn and Ni at 400 eV": -65.9, "Mn_pv and Ni_pv at 400 eV": 8.7, "Mn_sv_GW and Ni_sv_GW at 900 eV": 36.3}}, {"distance_Å": 1.1, "all_electrons_eV": 33.2, "VASP_eV": {"Mn and Ni at 400 eV": 10.81, "Mn_pv and Ni_pv at 400 eV": 35.28, "Mn_sv_GW and Ni_sv_GW at 900 eV": 41.26}, "error_in_%": {"Mn and Ni at 400 eV": -67.4, "Mn_pv and Ni_pv at 400 eV": 6.3, "Mn_sv_GW and Ni_sv_GW at 900 eV": 24.3}}, {"distance_Å": 1.2, "all_electrons_eV": 17.94, "VASP_eV": {"Mn and Ni at 400 eV": 5.931, "Mn_pv and Ni_pv at 400 eV": 20.0, "Mn_sv_GW and Ni_sv_GW at 900 eV": 20.84}, "error_in_%": {"Mn and Ni at 400 eV": -66.9, "Mn_pv and Ni_pv at 400 eV": 11.5, "Mn_sv_GW and Ni_sv_GW at 900 eV": 16.1}}, {"distance_Å": 1.3, "all_electrons_eV": 9.006, "VASP_eV": {"Mn and Ni at 400 eV": 3.216, "Mn_pv and Ni_pv at 400 eV": 11.3, "Mn_sv_GW and Ni_sv_GW at 900 eV": 10.04}, "error_in_%": {"Mn and Ni at 400 eV": -64.3, "Mn_pv and Ni_pv at 400 eV": 25.4, "Mn_sv_GW and Ni_sv_GW at 900 eV": 11.5}}, {"distance_Å": 1.4, "all_electrons_eV": 3.707, "VASP_eV": {"Mn and Ni at 400 eV": 1.296, "Mn_pv and Ni_pv at 400 eV": 5.731, "Mn_sv_GW and Ni_sv_GW at 900 eV": 4.118}, "error_in_%": {"Mn and Ni at 400 eV": -65.0, "Mn_pv and Ni_pv at 400 eV": 54.6, "Mn_sv_GW and Ni_sv_GW at 900 eV": 11.1}}, {"distance_Å": 1.5, "all_electrons_eV": 0.53, "VASP_eV": {"Mn and Ni at 400 eV": -0.304, "Mn_pv and Ni_pv at 400 eV": 1.923, "Mn_sv_GW and Ni_sv_GW at 900 eV": 0.729}}, {"distance_Å": 1.6, "all_electrons_eV": -1.372, "VASP_eV": {"Mn and Ni at 400 eV": -1.595, "Mn_pv and Ni_pv at 400 eV": -0.604, "Mn_sv_GW and Ni_sv_GW at 900 eV": -1.257}}, {"distance_Å": 1.8, "all_electrons_eV": -3.071, "VASP_eV": {"Mn and Ni at 400 eV": -3.047, "Mn_pv and Ni_pv at 400 eV": -2.91, "Mn_sv_GW and Ni_sv_GW at 900 eV": -3.018}}, {"distance_Å": 2.0, "all_electrons_eV": -3.374, "VASP_eV": {"Mn and Ni at 400 eV": -3.342, "Mn_pv and Ni_pv at 400 eV": -3.329, "Mn_sv_GW and Ni_sv_GW at 900 eV": -3.344}}, {"distance_Å": 2.2, "all_electrons_eV": -3.126, "VASP_eV": {"Mn and Ni at 400 eV": -3.099, "Mn_pv and Ni_pv at 400 eV": -3.104, "Mn_sv_GW and Ni_sv_GW at 900 eV": -3.105}}]}, "notes_on_the_results": {"doubts": ["The free Ni atom was run several times, for different pairs, and ended in determinants within 0.001 eV of each other, which differ in how its open shell is filled. Their highest filled levels run from -5.02 to -4.99 eV, so that level is unsure by 0.6%.", "At 0.5, 1.4, 1.6, 1.8 Å a coupled-cluster amplitude is over 0.25, so one determinant describes the pair poorly, and MP2 and CCSD(T) are less sure there.", "At 1.1, 1.2, 1.3, 1.4 Å MP2 is over 1.5 eV and over 10% from CCSD(T), so its second order isn't enough there."]}, "run_times": ["a free atom's levels in PySCF, in r²SCAN and then Hartree–Fock, to choose its frozen core, 2 runs (1 atoms): 7 to 14 s each on 16 vCPUs (AMD EPYC).", "all-electron runs of a free atom in PySCF: a search of its configurations in r²SCAN, and then LDA, PBE0, ωB97M-V, Hartree–Fock, MP2 and CCSD(T), 2 runs (1 atoms): 37 to 123 s each on 16 vCPUs (AMD EPYC).", "all-electron runs of the pair at each distance in PySCF: a search of its configurations in r²SCAN, and then LDA, PBE0, ωB97M-V, Hartree–Fock, MP2 and CCSD(T) (2 atoms): 7,818 s on 32 vCPUs (AMD EPYC).", "a search of the pair's configurations, in all-electron Hartree–Fock in PySCF (2 atoms): 1,473 s on 16 vCPUs (Intel Xeon).", "all-electron runs of a free atom in PySCF, from each high-spin filling of its s and d orbitals: r²SCAN, LDA, PBE0, ωB97M-V, Hartree–Fock, MP2 and CCSD(T), 2 runs (1 atoms): 79 to 142 s each on 16 vCPUs (AMD EPYC, Intel Xeon).", "all-electron r²SCAN single points without spin in PySCF, of the pair and its atoms (2 atoms): 269 s on 16 vCPUs (Intel Xeon)."]}